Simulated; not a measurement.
{"formula": "FeNi3", "space_group": "R-3m", "property": "relaxed structure and formation energy", "method": {"name": "r²SCAN", "program": "dft", "known_error": "On magnetic metals in our tests, it missed measured formation enthalpies by 0.08 eV per atom and volumes by 2% on average. Its competing phases and elements may have used any of our builds. Put on one zero, their energies agreed within 0.13 meV per atom in nine of ten, but about one magnetic run in fifty ended in another state."}, "notes": ["A learned potential took the relaxation's first steps, and DFT finished it. No distortion of lower symmetry was looked for, except any that an order of spins or orbitals brings, so the crystal may be unstable against one.", "The hull is built from a list of measured and predicted phases of these elements, in the same method. Most of those were relaxed by a learned potential and then loosely by DFT, which in a few left the potential's cell as it was.", "In our tests the cohesive energies of 22 transition metals missed by 0.4 eV per atom on average, and a compound carries its elements' errors in proportion.", "The states at the Fermi level are averaged over about 0.1 eV.", "A label such as Ni1 counts that element's sites, in the structure's order.", "The formation energy is relative to ferromagnetic bcc Fe and ferromagnetic fcc Ni.", "r²SCAN puts the magnetic metals Cr, Fe and Co too low in energy beside many of their compounds, so one that has been made can seem unstable, most of all where that element is among its competing phases. In our tests, the formation energies of CoSb, Co₂P, Zr₂Co, HfCo₂, FeGe, FeSi and Cr₃Si lay about 0.1 to 0.2 eV per atom above measured ones, but those of Pt's alloys with Cr or Fe (CrPt₃, FePt, FePt₃ and Fe₃Pt) lay about as far below.", "r²SCAN can give a metal moments that are too large, or that the real one lacks, and can choose the wrong order."], "structure": {"cell": {"a": 2.481, "c": 24.416}, "sites": [["Fe", "3a", 0, 0, 0], ["Ni", "3b", 0, 0, 0.5], ["Ni", "6c", 0, 0, 0.2495]], "relaxed_in": "r²SCAN", "before_relaxation": {"source": "a calculated one from the Materials Project", "space_group": "R-3m", "cell": {"a": 2.499, "c": 24.516}, "sites": [["Fe", "3a", 0, 0, 0], ["Ni", "3b", 0, 0, 0.5], ["Ni", "6c", 0, 0, 0.2503]]}}, "values": {"formation_energy_eV_per_atom": -0.008, "energy_above_hull_meV_per_atom": 122, "cohesive_energy_eV_per_atom": 4.66, "band_gap_eV": 0.0, "states_at_fermi_level_per_eV_per_atom": 0.86, "unenhanced_sommerfeld_coefficient_mJ_per_K2_per_mol_of_atoms": 2.02, "density_g_per_cm3": 8.88, "volume_Å3_per_atom": 10.84, "magnetic_order": "ferromagnetic", "kind_of_order_is_decided_in_this_method": true, "net_moment_μB_per_formula_unit": 4.92, "dimensions_of_bonding": 3, "is_polar": false, "nearest_neighbours_Å": {"Fe–Fe": 2.48, "Ni–Ni": 2.48}, "neighbours": {"Fe": "6 Fe at 2.48 Å and 6 Ni at 2.50 Å [cuboctahedron]", "Ni1": "12 Ni at 2.48 Å [cuboctahedron]", "Ni2": "9 Ni at 2.48 Å and 3 Fe at 2.50 Å [cuboctahedron]"}, "lowest_mixture_of_other_formulas": [{"formula": "Fe3Ni7", "space_group": "C2/m", "share_of_atoms": 0.625, "formation_energy_eV_per_atom": -0.11, "structure_is_from": "Alexandria"}, {"formula": "FeNi5", "space_group": "Cmmm", "share_of_atoms": 0.375, "formation_energy_eV_per_atom": -0.085, "structure_is_from": "Alexandria"}], "energy_above_that_mixture_meV_per_atom": 93}, "measured": ["Measured on Fe0.25Ni0.75 (Pm-3m): saturation moment per atom 1.22 μB (single crystal, 300 K, atomically ordered, volume magnetization).", "Measured on FeNi3 (Pm-3m): volume 11.14 Å³/atom (diffraction)."], "notes_on_the_results": {"notes": ["The crystal lies 122 meV per atom above another structure of this formula, a measured one (COD 9013941) in space group Pm-3m. That structure has a formation energy of −0.130 eV per atom and 10.8 Å³ per atom, and is listed with 4 atoms in its primitive cell. On its own mesh of k-points, that structure's gap is zero in r²SCAN."]}, "run_times": {"relaxation_and_ground_state": ["The learned potential PET-OMat, first guess at the structure, which DFT may not use (4 atoms): 11 s on 4 vCPUs (AMD EPYC).", "r²SCAN single point, 7 runs: from 6 s (4 atoms, 256 k-points, spin-polarised) to 23 s (8 atoms, 1,024 k-points, spin-polarised) on 4 vCPUs (AMD EPYC), summing to 85 s.", "r²SCAN single point, 4 runs (spin-polarised): from 8 s (8 atoms, 512 k-points, light settings) to 28 s (16 atoms, 625 k-points) on 16 vCPUs (AMD EPYC), summing to 77 s.", "r²SCAN relaxation (4 atoms, 1,024 k-points, spin-polarised, 6 steps): 19 s on 4 vCPUs (AMD EPYC).", "r²SCAN relaxation, 6 runs (spin-polarised): from 12 s (8 atoms, 512 k-points, 5 steps) to 59 s (16 atoms, 625 k-points, 6 steps) on 16 vCPUs (AMD EPYC), summing to 2.6 min.", "r²SCAN single point, 2 runs (spin-polarised, light settings): 17 s (8 atoms, 512 k-points) and 54 s (16 atoms, 400 k-points) on 16 vCPUs (AMD EPYC).", "r²SCAN single point with band energies (4 atoms, 5,488 k-points, bands at 525 k-points, spin-polarised): 22 s on 16 vCPUs (AMD EPYC).", "Together these used 94 vCPU-minutes."]}}